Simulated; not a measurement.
{"formula": "MgZrZnIn", "space_group": "Pmmm", "property": "relaxed structure and formation energy", "method": {"name": "r²SCAN", "program": "dft", "known_error": "On alloys and other crystals with few anions or none in our tests, it missed measured formation enthalpies by 0.05 eV per atom and volumes by 1.5% on average. Its competing phases and elements may have used any of our builds. Put on one zero, their energies agreed within 0.13 meV per atom in nine of ten, but about one magnetic run in fifty ended in another state."}, "notes": ["A learned potential took the relaxation's first steps, and DFT finished it. No distortion of lower symmetry was looked for, except any that an order of spins or orbitals brings, so the crystal may be unstable against one.", "The hull is built from a list of measured and predicted phases of these elements, in the same method. Most of those were relaxed by a learned potential and then loosely by DFT, which in a few left the potential's cell as it was.", "In our tests the cohesive energies of 22 transition metals missed by 0.4 eV per atom on average, and a compound carries its elements' errors in proportion.", "The states at the Fermi level are averaged over about 0.1 eV.", "Our list of phases has no other structure of this formula, so none was compared."], "values": {"formation_energy_eV_per_atom": -0.317, "energy_above_hull_meV_per_atom": 24, "cohesive_energy_eV_per_atom": 3.14, "band_gap_eV": 0.0, "states_at_fermi_level_per_eV_per_atom": 0.35, "unenhanced_sommerfeld_coefficient_mJ_per_K2_per_mol_of_atoms": 0.82, "density_g_per_cm3": 6.27, "volume_Å3_per_atom": 19.58, "magnetic_order": "none", "dimensions_of_bonding": 3, "is_polar": false, "nearest_neighbours_Å": {"Mg–Zn": 3.01, "Zr–In": 3.01}, "neighbours": {"Mg": "4 Zn at 3.01 Å, 4 In at 3.01 Å and 4 Zr at 3.06 Å [cuboctahedron]", "Zr": "4 In at 3.01 Å, 4 Zn at 3.01 Å and 4 Mg at 3.06 Å [cuboctahedron]", "Zn": "4 Mg at 3.01 Å, 4 Zr at 3.01 Å and 4 In at 3.06 Å [cuboctahedron]", "In": "4 Zr at 3.01 Å, 4 Mg at 3.01 Å and 4 Zn at 3.06 Å [cuboctahedron]"}, "lowest_mixture_of_other_formulas": [{"formula": "Mg3Zr2In3", "space_group": "Pmmm", "share_of_atoms": 0.5, "formation_energy_eV_per_atom": -0.338, "structure_is_by_analogy": true}, {"formula": "ZrZn2", "space_group": "Fd-3m", "share_of_atoms": 0.188, "formation_energy_eV_per_atom": -0.374, "structure_is_from": "the Materials Project"}, {"formula": "MgZrZn4", "space_group": "P6/mmm", "share_of_atoms": 0.188, "formation_energy_eV_per_atom": -0.294, "structure_is_by_analogy": true}, {"formula": "MgZrIn2", "space_group": "P4/mmm", "share_of_atoms": 0.125, "formation_energy_eV_per_atom": -0.374, "structure_is_from": "Alexandria"}], "energy_above_that_mixture_meV_per_atom": 24}, "structure": {"cell": {"a": 4.175, "b": 4.326, "c": 4.336}, "sites": [["Mg", "1a", 0, 0, 0], ["Zr", "1g", 0, 0.5, 0.5], ["Zn", "1f", 0.5, 0.5, 0], ["In", "1d", 0.5, 0, 0.5]], "relaxed_in": "r²SCAN", "before_relaxation": {"source": "a calculated one from the Alexandria database", "space_group": "Pmmm", "cell": {"a": 4.196, "b": 4.348, "c": 4.371}, "sites": [["Mg", "1a", 0, 0, 0], ["Zr", "1g", 0, 0.5, 0.5], ["Zn", "1f", 0.5, 0.5, 0], ["In", "1d", 0.5, 0, 0.5]]}}, "notes_on_the_results": {"notes": ["The formation energy is relative to hcp Mg, ω-Zr (lower in r²SCAN than its usual form), hcp Zn and tetragonal In.", "No lower state came from starting with parallel or opposed spins."]}, "run_times": {"relaxation_and_ground_state": ["The learned potential PET-MAD, first guess at the structure, which DFT may not use (4 atoms): 13 s on 4 vCPUs (Intel Xeon).", "r²SCAN single point, 10 runs: from 6 s (4 atoms, 384 k-points, light settings) to 14 s (8 atoms, 192 k-points, spin-polarised, light settings) on 4 vCPUs (AMD EPYC), summing to 1.7 min.", "r²SCAN relaxation (4 atoms, 490 k-points, 5 steps): 12 s on 4 vCPUs (AMD EPYC).", "r²SCAN relaxation (4 atoms, 2,662 k-points, 5 steps): 15 s on 16 vCPUs (AMD EPYC).", "r²SCAN single point with band energies (4 atoms, 588 k-points, bands at 445 k-points): 12 s on 4 vCPUs (AMD EPYC).", "Together these used 13 vCPU-minutes."]}}